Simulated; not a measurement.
{"formula": "Rb3Ca2H7", "space_group": "I4/mmm", "property": "refractive index and optical absorption", "method": {"name": "r²SCAN by independent particles, moved to HSE06's gap, without excitons, local fields, phonons or spin–orbit coupling", "program": "dft", "known_error": "In our tests on 54 crystals with direct gaps over 1.2 eV, it missed the refractive index measured below the gap by 3% on average, while Abbe numbers were about a quarter too high, and absorption near the edge was often only half the measured."}, "notes": ["Coordinates of k are in the reciprocal axes of the conventional cell.", "The remaining notes are on the crystal's structure and ground state.", "The gap in r²SCAN is typically 20 to 30% too narrow, by our tests."], "structure": {"cell": {"a": 4.498, "c": 23.778}, "sites": [["Rb", "2a", 0, 0, 0], ["Rb", "4e", 0, 0, 0.1862], ["Ca", "4e", 0, 0, 0.4045], ["H", "2b", 0, 0, 0.5], ["H", "4e", 0, 0, 0.3081], ["H", "8g", 0, 0.5, 0.0949]], "relaxed_in": "r²SCAN", "starting_structure": "a calculated one, made by putting other elements into a structure from the Materials Project or the Crystallography Open Database and relaxing it with the learned potential PET-OMat"}, "values": {"refractive_index_at_long_wavelengths": 1.66, "electronic_permittivity": 2.74, "refractive_index_at_589_nm": 1.7, "birefringence_at_long_wavelengths": 0.002, "birefringence_at_589_nm": 0.004, "abbe_number": 21, "onset_of_direct_absorption_at_1_per_μm_eV": 4.37, "onset_above_band_gap_eV": 0.01, "onset_of_direct_absorption_at_10_per_μm_eV": 4.78, "direct_absorption_at_589_nm_per_μm": 0, "efficiency_of_an_ideal_solar_cell_0.5_μm_thick_by_direct_absorption_percent": 0.0}, "ground_state": {"method": "r²SCAN", "program": "dft", "energy_above_hull_meV_per_atom": 6, "magnetic_order": "none"}, "notes_on_the_results": {"notes": ["Every transition is moved up by 0.66 eV, which makes the least direct gap 4.37 eV, as in HSE06. That is also its band gap, to within 0.02 eV.", "The transition across r²SCAN's least direct gap, at the zone-boundary point k = (0.5, 0, 0.5), is allowed: its Kane energy 2|p|²/m is 1.43 eV, as a mean over polarisations (1.7 across c and 0.79 along c).", "Up to 11 eV, the mean ε₂, smoothed by 0.1 eV, has peaks of 2.7 at 6.8 eV and 5.7 at 8.2 eV.", "The onsets share the error of HSE06's gap. In our tests on crystals other than halides to which it gave 4 to 6 eV, HSE06 missed 14 measured band gaps by 0.4 eV on average, nearly always too narrow, and 28 edges of absorption by as much, either way."]}, "run_times": {"this_property": ["HSE06 single point with band energies (12 atoms, 25 k-points, bands at 5 k-points): 8 s on 16 vCPUs (Intel Xeon).", "r²SCAN single point with independent-particle optics (12 atoms, 100 k-points, 50-point k-mesh for the optics, 84 bands, k·p interpolation between the k-points): 41 s on 4 vCPUs (Intel Xeon).", "r²SCAN single point with independent-particle optics (12 atoms, 100 k-points, 1 k-point for the optics, 35 empty bands): 15 s on 4 vCPUs (Intel Xeon).", "Together these used 5.9 vCPU-minutes."]}}